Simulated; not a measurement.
{"formula": "HNO3", "space_group": "P2_1/c", "property": "effective masses", "method": {"name": "r²SCAN+rVV10 without spin–orbit coupling or phonons, as the bare bands' conductivity masses, averaged over each edge's carriers at 300 K", "program": "The DFT code and BoltzTraP2 26.3.1"}, "notes": ["A carrier's mass is the harmonic mean over directions.", "The distance to the next band is the least at one k-point, among the states within 0.1 eV of the edge.", "Values are capped at 50 mₑ. A heavier mass is only rough, and the interpolation's noise can make it far too light.", "Coordinates of k are in the reciprocal axes of the conventional cell.", "The remaining notes are on the crystal's structure and ground state.", "In a crystal of molecules, the gap in r²SCAN+rVV10 was typically 35 to 45% narrower than by G₀W₀ in our tests."], "structure": {"cell": {"a": 7.28, "b": 8.362, "c": 7.884, "beta": 122.47}, "sites": [["N", "4e", 0.0152, 0.2362, 0.2364], ["N", "4e", 0.4845, 0.0758, 0.7232], ["H", "4e", 0.0239, 0.039, 0.7524], ["H", "4e", 0.4934, 0.1997, 0.2179], ["O", "4e", 0.0851, 0.1174, 0.1988], ["O", "4e", 0.0949, 0.1243, 0.7168], ["O", "4e", 0.1135, 0.7396, 0.212], ["O", "4e", 0.3898, 0.583, 0.5972], ["O", "4e", 0.4041, 0.5455, 0.1228], ["O", "4e", 0.4208, 0.2122, 0.616]], "relaxed_in": "r²SCAN+rVV10", "starting_structure": "a calculated one from the Materials Project"}, "values": {"electron_mass_mₑ": 4.7, "electron_masses_by_direction_mₑ": {"along b": 2.6, "along c": 3.9, "normal to the bc plane": "over 50"}, "electron_density_of_states_mass_mₑ": 7.9, "effective_density_of_conduction_states_at_300_K_per_cm3": 5.6e+20, "conduction_bottom_at": "Γ", "distance_to_the_next_conduction_band_eV": 0.0, "hole_mass_mₑ": 8.1, "hole_masses_by_direction_mₑ": {"along b": 3.3, "at 5° from c": 20, "at 5° from the normal to the bc plane": "over 50"}, "hole_density_of_states_mass_mₑ": 15, "effective_density_of_valence_states_at_300_K_per_cm3": 1.5e+21, "valence_top_at": "zone-boundary point k = (0.5, 0, 0)", "distance_to_the_next_valence_band_eV": 0.0}, "ground_state": {"method": "r²SCAN+rVV10", "program": "dft", "energy_above_hull_meV_per_atom": 0, "magnetic_order": "none"}, "notes_on_the_results": {"notes": ["Electrons, whose edge lies at Γ: 2.65 mₑ along b, 3.93 along c and 160 normal to the bc plane, with a harmonic mean of 4.70. Their density-of-states mass, with all bands and valleys, is 7.94 mₑ. At the edge's own wavevector, the next band lies 0.03 eV higher. Among the states within 0.1 eV of the edge, that vertical distance falls to zero.", "The valence band comes within 0.02 eV of its top at Γ too.", "Holes, whose edge lies at the zone-boundary point k = (0.5, 0, 0): 3.32 mₑ along b, 19.5 at 5° from c and 59 at 5° from the normal to the bc plane, with a harmonic mean of 8.13. Their band comes within 0.02 eV of that edge at Γ, where the gap counts as direct. Their density-of-states mass, with all bands and valleys, is 15.2 mₑ. At the edge's own wavevector, the next band lies 0.02 eV lower. Among the states within 0.1 eV of the edge, that vertical distance falls to zero."], "on_the_method": {"known_error": "We have no test on crystals of molecules or on bands as narrow as its electrons' and holes', whose masses depend strongly on the functional, and whose real carriers often hop as small polarons."}}, "run_times": {"this_property": ["r²SCAN+rVV10 single point with band energies, 6 runs (40 atoms, 24 k-points): from 6 s (bands at 2 k-points) to 35 s (bands at 320 k-points) on 16 vCPUs (AMD EPYC), summing to 2.2 min.", "BoltzTraP2, band interpolation and Boltzmann transport (40 atoms, 16 bands, 480 irreducible k-points): 11 s on 4 vCPUs (AMD EPYC).", "Together these used 36 vCPU-minutes."]}}